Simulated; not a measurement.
{"formula": "Li4TaNb3O12", "space_group": "R3", "property": "effective masses", "method": {"name": "r²SCAN without spin–orbit coupling or phonons, as the bare bands' conductivity masses, averaged over each edge's carriers at 300 K", "program": "The DFT code and BoltzTraP2 26.3.1", "known_error": "We have no test on bands as narrow as its holes', whose masses depend strongly on the functional, and whose real carriers often hop as small polarons, while in our tests the electrons' masses of 12 semiconductors were 8% off HSE06's."}, "notes": ["A carrier's mass is the harmonic mean over directions.", "The distance to the next band is the least at one k-point, among the states within 0.1 eV of the edge.", "Spin–orbit coupling on its heavy atoms can change the masses markedly.", "The calculated cell is nearly 2 copies of a smaller one. That folds the bands, so the next band can be the same one, brought from another wavevector.", "The remaining notes are on the crystal's structure and ground state.", "In a wide-gap oxide of Ti, V, Nb, Ta, Mo or W, the gap in r²SCAN is typically 0 to 15% below the measured edge of absorption, by our tests."], "values": {"electron_mass_mₑ": 2.2, "electron_masses_by_direction_mₑ": {"in the ab plane": 2.9, "along c": 1.5}, "electron_density_of_states_mass_mₑ": 9.7, "effective_density_of_conduction_states_at_300_K_per_cm3": 7.6e+20, "distance_to_the_next_conduction_band_eV": 0.0, "hole_mass_mₑ": 4.4, "hole_masses_by_direction_mₑ": {"in the ab plane": 3.5, "along c": 9.3}, "hole_density_of_states_mass_mₑ": 6.0, "effective_density_of_valence_states_at_300_K_per_cm3": 3.7e+20, "distance_to_the_next_valence_band_eV": 0.0}, "structure": {"cell": {"a": 5.137, "c": 27.725}, "sites": [["Li", "3a", 0, 0, 0], ["Li", "3a", 0, 0, 0.248], ["Li", "3a", 0, 0, 0.4984], ["Li", "3a", 0, 0, 0.7486], ["Ta", "3a", 0, 0, 0.3573], ["Nb", "3a", 0, 0, 0.1076], ["Nb", "3a", 0, 0, 0.6077], ["Nb", "3a", 0, 0, 0.8577], ["O", "9b", 0.0099, 0.3783, 0.4732], ["O", "9b", 0.0105, 0.6318, 0.723], ["O", "9b", 0.0101, 0.6316, 0.2232], ["O", "9b", 0.0108, 0.3799, 0.9732]], "relaxed_in": "r²SCAN", "starting_structure": "an ordered model of a disordered alloy, made by putting other elements into a structure from the Materials Project or the Crystallography Open Database and relaxing it with the learned potential PET-OMat"}, "ground_state": {"method": "r²SCAN", "program": "dft", "energy_above_hull_meV_per_atom": 1, "magnetic_order": "none"}, "run_times": {"this_property": ["r²SCAN single point with band energies, 5 runs (20 atoms, 49 k-points): from 8 s (bands at 46 k-points) to 28 s (bands at 320 k-points) on 16 vCPUs (AMD EPYC), summing to 1.8 min.", "r²SCAN single point with band energies, 2 runs (20 atoms, 49 k-points): 7 s (bands at 2 k-points) and 15 s (bands at 40 k-points) on 4 vCPUs (AMD EPYC).", "BoltzTraP2, band interpolation and Boltzmann transport (20 atoms, 10 bands, 609 irreducible k-points): 56 s on 4 vCPUs (AMD EPYC).", "Together these used 33 vCPU-minutes."]}}